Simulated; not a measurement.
{"formula": "Y3Co2", "space_group": "Cmmm", "property": "magnetic ground state among collinear orders", "method": {"name": "r²SCAN", "program": "dft", "known_error": "On metals of V to Ni other than oxides and halides in our tests, it told rightly whether a magnet has a net moment or is an antiferromagnet in 82 of 96, made strong magnets' net moments 14% too large on average, and gave moments to 13 of 22 that have no magnetic order. Its competing phases and elements may have used any of our builds. Put on one zero, their energies agreed within 0.13 meV per atom in nine of ten, but about one magnetic run in fifty ended in another state."}, "notes": ["The moments are spins alone, and a site's is that within a sphere whose radius is about 0.4 of its atom's shortest bond.", "A label such as Y1 counts that element's sites, in the structure's order.", "r²SCAN puts the magnetic metals Cr, Fe and Co too low in energy beside many of their compounds, so one that has been made can seem unstable, most of all where that element is among its competing phases.", "Plain r²SCAN's moments in the antiferromagnetic metals that we tested were about right where the measured ones are large, but 1 to 2 μB too high where those are about 2 μB or less. Plain r²SCAN also gives moments, small or large, to many metals that have no magnetic order."], "caution": "Some of these results are doubtful; see the notes after them.", "structure": {"cell": {"a": 3.888, "b": 14.644, "c": 4.122}, "sites": [["Y", "2a", 0, 0, 0], ["Y", "4j", 0, 0.3516, 0.5], ["Co", "4i", 0, 0.2117, 0]], "relaxed_in": "r²SCAN", "starting_structure": "a calculated one from the Alexandria database"}, "values": {"magnetic_order": "antiferromagnetic", "kind_of_order_is_decided_in_this_method": true, "net_moment_μB_per_formula_unit": 0.0, "site_moments_μB": {"Y1": [0.39, -0.39], "Co": [1.44, -1.44]}, "list_of_orders": [{"order": "the ground state's order (spins opposed in none of the Co–Co pairs at 2.24 Å, all of the Co–Y1 pairs at 3.11 Å and all of the Co–Co pairs at 4.12 Å)", "energy_meV_per_magnetic_atom": -39}, {"order": "spins opposed in none of the Co–Co pairs at 2.24 Å, half of the Co–Y1 pairs at 3.11 Å and all of the Co–Co pairs at 4.12 Å (0.2 μB on Y)", "energy_meV_per_magnetic_atom": -29}, {"order": "parallel spins (no moment on Y)", "energy_meV_per_magnetic_atom": 0}, {"order": "spins opposed in all of the Co–Co pairs at 2.24 Å, none of the Co–Y1 pairs at 3.11 Å and none of the Co–Co pairs at 4.12 Å (0.2 μB on Y and 0.2 μB on Co)", "energy_meV_per_magnetic_atom": 162}]}, "ground_state": {"method": "r²SCAN", "program": "dft", "energy_above_hull_meV_per_atom": 42}, "notes_on_the_results": {"notes": ["By their coarse meshes of k-points, the list's energies can be several meV off.", "Spins are parallel out to 3.89 Å, and opposed in all of the Co–Co pairs at 4.12 Å and in all at 4.69 Å. The spins form alternating (001) layers, 4.1 Å apart.", "This is the lowest state found from 14 collinear starts. The list's distances and energies, per Co, are from rougher runs with fewer k-points, on the structure relaxed from parallel spins. With the two compared states relaxed and with the full k-points, this state lies 39 meV per Co below parallel spins. The list leaves out further states, from +0.5 up."]}}